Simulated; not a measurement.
{"material": "amorphous SiO₂/largely crystalline HfO₂ with an oxide layer of 75% Ba and 25% Ca", "family": "dipole layers between amorphous silica and largely crystalline hafnia", "design": {"dopant": "Ca", "codopant": "Ba", "share": 75}, "added_cations_1e14_per_cm2": {"Ba": 5.44, "Ca": 1.81}, "method": "Learned potentials made this structure. NEP89 quenched the two films, and PET-MAD relaxed them, and then, with every mass set to 25 u, melted the middle of the stack at 5000 K, held it at 3200 K for 4.5 ps, cooled it to 1400 K in 9 ps and then to 100 K, and relaxed it. r²SCAN at 500 eV (PAW, Γ point, dipole correction) then relaxed it for up to 12 steps, towards 0.12 eV/Å. Atoms tagged 0 stayed where the potentials put them, and those tagged 2 moved as one body. The undoped stacks' and crystalline oxides' values were calculated beforehand in the DFT code, with the same PAW files. A threshold shift is the vacuum step of a blank, which is the same stack with a layer of HfO₂, less this stack's.", "check_against_measurements": "This method missed its check: for six elements, differences between mean shifts were 0.32 V off, where 0.25 was allowed and predicting no change gives 0.44. That supports a large change's direction, and not its size. The other quantities are unchecked. No measured shift was compared for Ba. No measured shift was compared for Ca.", "limits": "There is no silicon channel, gate metal or fixed charge, and the layer was put at the interface by hand. The potentials have no explicit long-range electrostatics. PET-MAD's energies favour large dipoles more than r²SCAN's do, so it probably exaggerates differences between layers. The slab's free faces can set its gap. The melt's height is fixed by an assumed volume for each oxide, which the added thickness mostly repeats.", "note": "This is one small glass. Its step scatters from glass to glass by 0.6 to 1.2 V, depending on the layer, so only the mean of many is a prediction. A state's shares are as the DFT code divides it among the atoms, and another division would give other shares.", "zero_of_the_shifts": "The blank only adds HfO₂ to HfO₂, which should shift nothing, yet its vacuum step lies 0.26 ± 0.05 V from that of the stack with no layer, for an unknown cause. So the zero of these shifts is unsure by about that much, and those from the blank were mostly more negative than the measured ones.", "threshold_shift_of_all_cells_V": {"mean": -1.33, "standard_error": 0.085, "cells": 128, "mean_from_the_stack_with_no_layer": -1.065}, "r2SCAN": {"vacuum_step_hafnia_less_silica_eV": 0.216, "slab_gap_eV": 3.189, "highest_filled_state_shares": {"O": 0.86, "Si": 0.0, "Hf": 0.0, "Ca": 0.03, "Ba": 0.11}, "lowest_empty_state_shares": {"O": 0.67, "Si": 0.27, "Hf": 0.0, "Ca": 0.01, "Ba": 0.05}, "threshold_shift_V": -2.219, "largest_force_left_eV_per_angstrom": 0.045, "dopants": {"Ba": {"effective_coordination_number": 5.05, "oxygen_bond_angstrom": 2.663, "share_of_its_oxygens_on_Si": 0.57, "share_of_its_oxygens_on_Hf": 0.57}, "Ca": {"effective_coordination_number": 4.32, "oxygen_bond_angstrom": 2.29, "share_of_its_oxygens_on_Si": 0.22, "share_of_its_oxygens_on_Hf": 0.78}}, "Si_O_Si_bridges": 42, "oxygens_on_one_Si": 12, "O_O_bonds": 0}, "structure_from_the_learned_potentials": {"cell_angstrom": [10.5, 10.5, 30.0], "elements": "O O Si O Si Si Si O O O O Si O O O O O O O Si O Si O Si O Si Si O O Si O Si O O O O O Si O O Si O Si Si O O Si O O O O Si Si O O O Si O Si O O O O O O O O Si O Si Si O Hf O O Hf O Hf O O Hf O Hf O O O O O Hf Hf O O Hf O O O O Hf O O Hf O O O O O O O Hf Hf O O O O Hf O Hf O Hf Hf O O Hf Hf Hf O O Hf O O Hf O Hf O O O O Hf O Hf O O O O O Ca O Ca O O O O Ba Ba Ba Ba O Ba Ba O", "tags": "0111000110110110100101010110110110111100010001011111101100011000100111012211111112222121122112112121121111221221212222211222112122222111221121211111111111111111", "positions_angstrom": [[1.367, 3.552, 9.159], [0.742, 5.883, 10.585], [6.952, 4.77, 9.659], [6.317, 9.234, 11.613], [2.68, 0.043, 7.364], [1.785, 3.06, 7.663], [7.221, 2.867, 6.048], [4.172, 9.364, 13.367], [8.802, 8.953, 11.049], [1.906, 1.447, 7.596], [7.808, 0.919, 10.893], [2.54, 4.952, 12.974], [5.672, 4.278, 8.751], [0.376, 8.099, 16.356], [1.97, 4.02, 11.758], [3.459, 10.0, 8.71], [6.481, 2.295, 12.563], [0.466, 3.497, 6.738], [2.461, 7.602, 8.69], [4.922, 2.054, 12.081], [6.526, 1.433, 5.647], [0.366, 6.588, 12.063], [8.234, 2.994, 7.4], [7.508, 9.867, 10.683], [9.153, 5.465, 6.67], [4.531, 4.87, 11.037], [10.248, 1.3, 12.871], [6.089, 9.77, 6.881], [0.088, 0.271, 11.627], [4.675, 9.57, 11.893], [8.081, 5.749, 8.989], [10.398, 9.32, 10.96], [4.633, 3.248, 11.033], [5.876, 3.805, 6.261], [9.476, 6.224, 12.673], [0.632, 8.219, 11.899], [6.005, 5.558, 10.798], [1.798, 4.679, 10.269], [10.291, 7.312, 7.983], [7.688, 7.738, 7.459], [4.943, 3.433, 7.572], [1.186, 10.359, 17.312], [8.811, 6.591, 7.791], [9.366, 3.856, 6.518], [3.839, 0.305, 6.217], [3.869, 8.578, 10.851], [5.399, 0.698, 6.613], [3.325, 5.266, 10.01], [6.345, 3.004, 16.373], [8.419, 4.604, 17.403], [1.62, 6.257, 13.128], [2.479, 2.369, 14.025], [7.414, 3.269, 17.516], [5.242, 8.067, 8.671], [8.334, 1.933, 17.677], [2.463, 4.014, 14.291], [3.756, 8.474, 9.242], [8.5, 3.417, 5.129], [6.584, 8.789, 8.048], [4.662, 0.635, 11.368], [9.203, 2.471, 12.377], [1.533, 9.385, 7.068], [3.312, 3.668, 7.361], [7.314, 9.8, 9.097], [2.378, 1.637, 15.415], [0.505, 9.265, 9.461], [5.182, 1.82, 7.803], [10.485, 9.251, 17.427], [7.666, 3.564, 10.483], [7.799, 2.371, 11.574], [1.046, 8.33, 8.247], [1.26, 1.901, 13.081], [8.482, 9.6, 23.337], [4.984, 0.536, 24.864], [10.128, 6.337, 19.067], [1.6, 0.007, 19.534], [3.109, 9.067, 19.251], [4.938, 5.378, 19.409], [8.542, 6.735, 21.039], [4.999, 9.266, 21.103], [10.233, 2.488, 20.808], [10.23, 5.468, 23.056], [1.478, 4.349, 23.341], [3.232, 0.212, 23.053], [3.231, 5.46, 23.046], [1.455, 9.294, 21.226], [10.232, 0.217, 23.045], [4.084, 5.338, 12.56], [1.449, 5.166, 19.433], [6.732, 6.936, 24.438], [1.48, 0.534, 24.865], [5.029, 9.512, 17.402], [4.916, 10.292, 19.241], [1.478, 2.976, 24.815], [3.316, 3.921, 19.207], [10.251, 3.777, 19.309], [4.977, 2.978, 24.819], [8.517, 5.184, 19.58], [3.23, 2.934, 22.859], [6.702, 3.73, 19.02], [6.58, 2.528, 20.773], [8.479, 5.788, 24.871], [3.277, 1.157, 19.064], [1.518, 4.012, 21.193], [1.387, 6.715, 20.97], [1.562, 1.487, 20.983], [10.231, 8.191, 22.858], [6.731, 8.189, 22.854], [6.793, 7.86, 20.766], [10.232, 6.938, 24.443], [4.982, 5.786, 24.86], [4.987, 6.782, 20.9], [10.232, 2.941, 22.857], [7.225, 8.127, 15.287], [3.232, 6.933, 24.434], [3.232, 8.185, 22.85], [10.233, 1.684, 24.439], [6.733, 0.217, 23.047], [6.732, 1.682, 24.443], [3.277, 2.599, 20.746], [8.419, 4.029, 21.21], [8.483, 0.535, 24.865], [1.481, 9.6, 23.336], [3.232, 1.683, 24.443], [10.229, 7.838, 20.742], [5.062, 4.053, 21.153], [8.481, 8.23, 24.811], [3.173, 7.813, 20.809], [4.981, 8.228, 24.808], [8.484, 2.976, 24.813], [4.981, 4.345, 23.34], [6.732, 5.464, 23.049], [8.482, 4.352, 23.343], [4.937, 5.872, 17.453], [8.384, 1.535, 20.882], [0.2, 8.853, 19.021], [1.484, 8.228, 24.809], [4.983, 9.599, 23.337], [4.906, 1.477, 21.064], [8.308, 0.166, 19.301], [1.484, 5.787, 24.867], [10.277, 0.973, 19.334], [6.726, 2.938, 22.862], [1.418, 4.984, 17.385], [8.597, 9.336, 21.059], [10.119, 6.022, 16.734], [6.501, 1.075, 19.202], [6.533, 7.653, 17.296], [6.885, 9.059, 19.18], [3.952, 2.148, 13.362], [3.122, 6.426, 19.273], [6.852, 6.352, 19.264], [1.679, 9.672, 14.43], [3.944, 3.413, 16.747], [7.177, 7.076, 13.182], [7.193, 0.163, 15.57], [9.792, 0.566, 14.203], [3.15, 7.673, 17.081], [0.23, 2.349, 17.029], [8.958, 9.796, 17.413]]}, "structure_after_r2SCAN": {"cell_angstrom": [10.5, 10.5, 30.0], "elements": "O O Si O Si Si Si O O O O Si O O O O O O O Si O Si O Si O Si Si O O Si O Si O O O O O Si O O Si O Si Si O O Si O O O O Si Si O O O Si O Si O O O O O O O O Si O Si Si O Hf O O Hf O Hf O O Hf O Hf O O O O O Hf Hf O O Hf O O O O Hf O O Hf O O O O O O O Hf Hf O O O O Hf O Hf O Hf Hf O O Hf Hf Hf O O Hf O O Hf O Hf O O O O Hf O Hf O O O O O Ca O Ca O O O O Ba Ba Ba Ba O Ba Ba O", "tags": "0111000110110110100101010110110110111100010001011111101100011000100111012211111112222121122112112121121111221221212222211222112122222111221121211111111111111111", "positions_angstrom": [[1.367, 3.552, 9.159], [0.82, 5.906, 10.523], [6.973, 4.743, 9.678], [6.37, 9.19, 11.6], [2.68, 0.043, 7.364], [1.785, 3.06, 7.663], [7.221, 2.867, 6.048], [4.268, 9.239, 13.368], [8.848, 8.962, 11.04], [1.906, 1.447, 7.596], [7.827, 0.912, 10.89], [2.518, 4.868, 12.977], [5.672, 4.278, 8.751], [1.044, 7.506, 16.434], [1.952, 3.972, 11.735], [3.459, 10.0, 8.71], [6.543, 2.347, 12.544], [0.466, 3.497, 6.738], [2.461, 7.602, 8.69], [4.996, 2.052, 12.078], [6.526, 1.433, 5.647], [0.407, 6.569, 12.004], [8.234, 2.994, 7.4], [7.546, 9.857, 10.684], [9.153, 5.465, 6.67], [4.549, 4.815, 11.049], [10.352, 1.202, 12.897], [6.089, 9.77, 6.881], [0.166, 0.284, 11.564], [4.747, 9.524, 11.902], [8.081, 5.749, 8.989], [10.441, 9.317, 10.971], [4.665, 3.196, 10.984], [5.876, 3.805, 6.261], [9.488, 6.165, 12.489], [0.678, 8.201, 11.887], [6.024, 5.507, 10.819], [1.83, 4.664, 10.264], [10.291, 7.312, 7.983], [7.688, 7.738, 7.459], [4.943, 3.433, 7.572], [1.897, 9.762, 17.36], [8.811, 6.591, 7.791], [9.366, 3.856, 6.518], [3.839, 0.305, 6.217], [3.892, 8.59, 10.842], [5.399, 0.698, 6.613], [3.362, 5.226, 10.007], [6.991, 2.476, 16.513], [9.175, 4.001, 17.484], [1.622, 6.197, 13.1], [2.578, 2.298, 14.054], [8.117, 2.712, 17.614], [5.242, 8.067, 8.671], [9.003, 1.354, 17.746], [2.433, 3.948, 14.31], [3.756, 8.474, 9.242], [8.5, 3.417, 5.129], [6.584, 8.789, 8.048], [4.721, 0.605, 11.428], [9.264, 2.374, 12.441], [1.533, 9.385, 7.068], [3.312, 3.668, 7.361], [7.314, 9.8, 9.097], [2.653, 1.457, 15.379], [0.505, 9.265, 9.461], [5.182, 1.82, 7.803], [11.211, 8.642, 17.542], [7.746, 3.549, 10.48], [7.881, 2.354, 11.595], [1.046, 8.33, 8.247], [1.342, 1.837, 13.136], [9.272, 8.926, 23.449], [5.774, -0.138, 24.976], [10.91, 5.717, 19.171], [2.359, -0.607, 19.663], [3.888, 8.469, 19.379], [5.713, 4.768, 19.482], [9.329, 6.082, 21.15], [5.77, 8.614, 21.238], [10.995, 1.847, 20.935], [11.019, 4.794, 23.167], [2.267, 3.675, 23.453], [4.022, -0.462, 23.164], [4.02, 4.786, 23.158], [2.225, 8.645, 21.328], [11.022, -0.456, 23.156], [4.072, 5.248, 12.57], [2.254, 4.551, 19.558], [7.522, 6.262, 24.549], [2.27, -0.14, 24.977], [5.786, 9.005, 17.552], [5.675, 9.712, 19.424], [2.267, 2.302, 24.927], [4.112, 3.305, 19.267], [11.026, 3.17, 19.453], [5.766, 2.304, 24.931], [9.294, 4.564, 19.702], [4.019, 2.26, 22.971], [7.476, 3.142, 19.135], [7.35, 1.906, 20.888], [9.269, 5.114, 24.983], [4.014, 0.546, 19.194], [2.332, 3.368, 21.285], [2.17, 6.066, 21.081], [2.324, 0.848, 21.107], [11.02, 7.517, 22.97], [7.52, 7.515, 22.966], [7.565, 7.204, 20.88], [11.021, 6.264, 24.555], [5.771, 5.113, 24.972], [5.766, 6.138, 20.989], [11.022, 2.268, 22.969], [7.593, 7.755, 15.346], [4.022, 6.259, 24.546], [4.021, 7.512, 22.962], [11.022, 1.01, 24.551], [7.522, -0.457, 23.159], [7.522, 1.008, 24.554], [4.049, 1.98, 20.839], [9.188, 3.378, 21.314], [9.272, -0.139, 24.977], [2.271, 8.926, 23.448], [4.021, 1.009, 24.555], [11.018, 7.193, 20.85], [5.831, 3.413, 21.242], [9.27, 7.556, 24.922], [3.956, 7.184, 20.918], [5.77, 7.554, 24.92], [9.273, 2.302, 24.924], [5.77, 3.671, 23.452], [7.522, 4.79, 23.161], [9.271, 3.678, 23.454], [5.689, 5.327, 17.526], [9.15, 0.888, 21.019], [1.002, 8.222, 19.11], [2.273, 7.554, 24.921], [5.772, 8.925, 23.448], [5.672, 0.833, 21.158], [9.058, -0.488, 19.471], [2.273, 5.113, 24.978], [11.024, 0.347, 19.452], [7.516, 2.264, 22.973], [2.208, 4.366, 17.501], [9.391, 8.68, 21.155], [10.915, 5.394, 16.868], [7.284, 0.464, 19.33], [7.28, 7.125, 17.403], [7.618, 8.445, 19.324], [4.049, 2.232, 13.357], [3.896, 5.829, 19.36], [7.636, 5.743, 19.35], [1.874, 9.411, 14.497], [4.543, 3.05, 16.705], [7.257, 6.946, 13.224], [7.724, -0.242, 15.898], [9.957, 0.331, 14.162], [3.888, 7.218, 17.17], [0.87, 1.807, 17.249], [9.678, 9.17, 17.556]]}, "run_times": ["melt and quench of 2 cells with the learned potential PET-MAD, 64 runs (160 atoms): 2,040 to 4,809 s each on 4 vCPUs (AMD EPYC, Intel Xeon).", "r²SCAN relaxation, 128 runs (160 atoms): 93 to 1,182 s each on 16 vCPUs (AMD EPYC, Intel Xeon).", "HSE06 single point, 4 runs (160 atoms): 399 to 710 s each on 16 vCPUs (AMD EPYC, Intel Xeon)."]}